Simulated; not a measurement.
{"formula": "Bi2Cu(SeO3)4", "space_group": "P2_1/c", "property": "band gap", "method": {"name": "HSE06, without phonons or spin–orbit coupling, but for the values that name the coupling", "program": "dft", "known_error": "In our tests on nine magnetic oxides of copper, HSE06's gap was always wider than the measured one, by 1.4 eV on average."}, "notes": ["HSE06's band edges were sought on its k-mesh, at points where the ground state's bands lie at or near their edges, and where its own levels pointed to a narrower gap. So a place that symmetry doesn't fix is usually taken from those bands, and is only rough.", "Excitations within a partly filled d shell can absorb light far below this gap.", "That is with the moments along c, and is only an estimate, since a magnet's band edges may be other states in the two methods.", "Coordinates of k are in the reciprocal axes of the conventional cell.", "The remaining notes are on the crystal's structure and ground state.", "r²SCAN can choose the wrong magnetic order, or give one to a crystal that really has none."], "caution": "The crystal's structure or ground state is in some doubt; see the notes after the results.", "values": {"band_gap_eV": 3.86, "gap_type": "indirect", "valence_top_at": "near k = (0.29, 0.03, 0.07)", "conduction_bottom_at": "Γ", "least_direct_gap_eV": 3.91, "least_direct_gap_at": "zone-boundary point k = (0, 0.5, 0)", "band_gap_with_spin_orbit_eV": 3.82, "sizes_of_the_largest_moments_within_atomic_spheres_μB": {"Cu": 0.75}}, "structure": {"cell": {"a": 4.437, "b": 15.987, "c": 8.222, "beta": 95.18}, "sites": [["Bi", "4e", 0.4932, 0.2282, 0.9579], ["Cu", "2a", 0, 0, 0], ["Se", "4e", 0.0262, 0.6281, 0.8714], ["Se", "4e", 0.4494, 0.5707, 0.2569], ["O", "4e", 0.0509, 0.2194, 0.5239], ["O", "4e", 0.0724, 0.1496, 0.8265], ["O", "4e", 0.2084, 0.0245, 0.2143], ["O", "4e", 0.3291, 0.5714, 0.4476], ["O", "4e", 0.4064, 0.6499, 0.8856], ["O", "4e", 0.4583, 0.1764, 0.2389]], "relaxed_in": "r²SCAN", "starting_structure": "a calculated one from the Materials Project"}, "ground_state": {"method": "r²SCAN", "program": "dft", "energy_above_hull_meV_per_atom": 0, "band_gap_eV": 1.77, "band_gap_with_spin_orbit_eV": 1.74, "magnetic_order": "antiferromagnetic", "kind_of_order_is_decided_in_this_method": false}, "notes_on_the_results": {"notes": ["The gap with spin–orbit coupling is HSE06's, less the 0.04 eV that the coupling takes from the gap in r²SCAN on this structure.", "The remaining notes are on the crystal's structure and ground state.", "The magnetic order is undecided, since the lowest states are too close to rank with confidence.", "The gap depends on the order: in r²SCAN and on the same k-points, another state, with a net moment of 1.0 μB per formula unit, has a gap that is 0.12 eV narrower."]}, "run_times": {"this_property": ["HSE06 single point with band energies (38 atoms, 18 k-points, bands at 7 k-points, spin-polarised): 2.5 min on 32 vCPUs (AMD EPYC)."]}}